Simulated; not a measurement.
{"formula": "La6Si2PBr3", "space_group": "C2/m", "property": "electric field gradients and quadrupole couplings", "method": {"name": "r²SCAN+rVV10", "program": "dft", "known_error": "In our tests on 74 crystals, 83 quadrupole couplings of various elements lay typically 10% from the measured ones, and within 25% four times in five, though small ones can be far off."}, "notes": ["The gradients are for atoms at rest. Vzz is the tensor's principal value of largest size. A coupling is the size of eQVzz/h, for the isotope's tabulated quadrupole moment Q (Stone, IAEA, INDC(NDS)-0833, 2021). A site's number counts its element's sites in the structure's order."], "caution": "Some of these results are doubtful; see the notes after them.", "structure": {"cell": {"a": 7.48, "b": 12.957, "c": 7.758, "beta": 108.76}, "sites": [["La", "4i", 0.2588, 0, 0.7848], ["La", "8j", 0.2369, 0.1655, 0.2148], ["Si", "4g", 0, 0.3335, 0], ["P", "2a", 0, 0, 0], ["Br", "2d", 0, 0.5, 0.5], ["Br", "4h", 0, 0.1684, 0.5]], "relaxed_in": "r²SCAN+rVV10", "starting_structure": "a calculated one from the Alexandria database"}, "values": {"sites": {"La1": {"Vzz_1e21_V_per_m2": 4.12, "asymmetry": 0.51, "isotope": "139La", "quadrupole_coupling_size_MHz": 20.5, "highest_NQR_line_MHz": 4.28}, "La2": {"Vzz_1e21_V_per_m2": 3.8, "asymmetry": 0.51, "isotope": "139La", "quadrupole_coupling_size_MHz": 18.9, "highest_NQR_line_MHz": 3.95}, "Si": {"Vzz_1e21_V_per_m2": 0.95, "asymmetry": 0.01}, "P": {"Vzz_1e21_V_per_m2": 1.37, "asymmetry": 0.03}, "Br1": {"Vzz_1e21_V_per_m2": 1.49, "asymmetry": 0.99, "isotope": "79Br", "quadrupole_coupling_size_MHz": 11.1, "highest_NQR_line_MHz": 6.41}, "Br2": {"Vzz_1e21_V_per_m2": -1.46, "asymmetry": 0.45, "Vzz_axis": "at 59° to its shortest bond (to La)", "isotope": "79Br", "quadrupole_coupling_size_MHz": 10.9, "highest_NQR_line_MHz": 5.63}}}, "ground_state": {"method": "r²SCAN+rVV10", "program": "dft", "energy_above_hull_meV_per_atom": 0, "magnetic_order": "none"}, "notes_on_the_results": {"notes": ["By Löwdin's projections, Br1's p orbital along the axis of Vzz holds 1.78 electrons, and the two across it 1.77 each on average; Br2's p orbital along the axis of Vzz holds 1.76 electrons, and the two across it 1.78 each on average. These counts move charge from anions to cations, so they compare only between sites with like neighbours, and to about 0.03 electron. In our tests an imbalance of under 0.2 electron followed the gradient poorly.", "At La1, La2, Si and P, a coarser mesh of k-points may change the gradient by up to a quarter, or by 0.04 × 10²¹ V/m² where it is small.", "Where the asymmetry is near 1, Vzz's sign and axis say little."]}, "run_times": {"this_property": ["r²SCAN+rVV10 single point with electric field gradients, 2 runs (12 atoms): 17 s (294 k-points) and 53 s (525 k-points) on 16 vCPUs (Intel Xeon).", "r²SCAN+rVV10 single point (12 atoms, 294 k-points): 34 s on 16 vCPUs (Intel Xeon).", "Together these used 28 vCPU-minutes."]}}